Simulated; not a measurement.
{"formula": "MgInGaS4", "space_group": "Imma", "property": "band gap", "method": {"name": "HSE06, without phonons or spin–orbit coupling, but for the values that name the coupling", "program": "dft", "known_error": "In our tests on 150 semiconductors to which it gave 1 to 4 eV, HSE06 missed the measured gap by 0.3 eV on average, and was up to about 1 eV too narrow in ionic ones."}, "structure": {"cell": {"a": 7.375, "b": 7.459, "c": 10.457}, "sites": [["Mg", "4c", 0.25, 0.25, 0.25], ["In", "4a", 0, 0, 0], ["Ga", "4e", 0, 0.25, 0.6342], ["S", "8h", 0, 0.0101, 0.2484], ["S", "8i", 0.2492, 0.25, 0.0039]], "relaxed_in": "r²SCAN", "starting_structure": "a calculated one from the Alexandria database"}, "values": {"band_gap_eV": 1.84, "gap_type": "direct", "valence_top_at": "Γ", "conduction_bottom_at": "Γ", "least_direct_gap_eV": 1.84, "band_gap_with_spin_orbit_eV": 1.84}, "ground_state": {"method": "r²SCAN", "program": "dft", "energy_above_hull_meV_per_atom": 36, "band_gap_eV": 1.33, "magnetic_order": "none"}, "notes_on_the_results": {"notes": ["Spin–orbit coupling doesn't change the gap in r²SCAN on this structure, and so is taken not to change HSE06's."]}, "run_times": {"this_property": ["HSE06 single point with band energies (14 atoms, 4×4×4 k-mesh, bands at 3 k-points): 24 s on 16 vCPUs (AMD EPYC).", "r²SCAN+SOC single point with band energies (14 atoms, 3×3×3 k-mesh, with a search for the band edges over many further k-points): 10 s on 16 vCPUs (AMD EPYC).", "Together these used 9.1 vCPU-minutes.", "Of these, the runs added for a study of the band edges with spin–orbit coupling (methods run: r²SCAN+SOC) used 2.7 vCPU-minutes.", "A calculation may also rest on runs that weren't added for it."]}}